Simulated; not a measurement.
{"formula": "C2H9FeNO7P2", "space_group": "P-1", "property": "magnetic ground state among collinear orders", "method": {"name": "r²SCAN+U+rVV10 (U = 2.5 eV on Fe)", "program": "dft", "known_error": "On oxides and halides with a U in our tests, it told rightly whether a magnet has a net moment or is an antiferromagnet in 158 of 184, missed measured ordered moments by 0.3 μB on average, and gave an order to 10 of 11 that really have none. Its competing phases and elements may have used one too. Put on one zero, their energies agreed within 0.13 meV per atom in nine of ten, but about one magnetic run in fifty ended in another state."}, "notes": ["The moments are spins alone, and a site's is that within a sphere whose radius is about 0.4 of its atom's shortest bond.", "A label such as O3 counts that element's sites, in the structure's order.", "In our tests on oxides, the gap in r²SCAN with a U missed measured ones by 0.5 eV on average, and was about as often too wide as too narrow."], "caution": "Some of these results are doubtful; see the notes after them.", "values": {"magnetic_order": "antiferromagnetic", "kind_of_order_is_decided_in_this_method": true, "net_moment_μB_per_formula_unit": 0.0, "site_moments_μB": {"Fe": [3.44, -3.44], "O3": [0.04, -0.04]}, "list_of_orders": [{"order": "the ground state's order (spins opposed in none of the Fe–Fe pairs at 3.32 Å, all at 4.74 Å, none at 7.01 Å and all at 7.98 Å)", "energy_meV_per_magnetic_atom": -1.9}, {"order": "spins opposed in none of the Fe–Fe pairs at 3.32 Å, all at 4.74 Å, none at 7.01 Å and none at 7.98 Å", "energy_meV_per_magnetic_atom": -1.9}, {"order": "spins opposed in none of the Fe–Fe pairs at 3.32 Å, all at 4.74 Å, all at 7.01 Å and all at 7.98 Å", "energy_meV_per_magnetic_atom": -1.9}, {"order": "spins opposed in none of the Fe–Fe pairs at 3.32 Å, all at 4.74 Å, all at 7.01 Å and none at 7.98 Å", "energy_meV_per_magnetic_atom": -1.9}, {"order": "spins opposed in all of the Fe–Fe pairs at 3.32 Å, none at 4.74 Å, all at 7.01 Å and all at 7.98 Å", "energy_meV_per_magnetic_atom": -0.4}, {"order": "parallel spins", "energy_meV_per_magnetic_atom": 0}]}, "structure": {"cell": {"a": 5.504, "b": 7.668, "c": 9.876, "alpha": 71.61, "beta": 82.67, "gamma": 87.3}, "sites": [["N", "2i", 0.2052, 0.146, 0.3655], ["H", "2i", 0.0507, 0.1825, 0.3133], ["H", "2i", 0.125, 0.7977, 0.0589], ["H", "2i", 0.1587, 0.1246, 0.474], ["H", "2i", 0.2331, 0.8425, 0.8409], ["H", "2i", 0.2087, 0.3882, 0.0339], ["H", "2i", 0.2677, 0.1506, 0.0564], ["H", "2i", 0.2915, 0.0331, 0.3446], ["H", "2i", 0.3186, 0.2595, 0.3327], ["H", "2i", 0.4936, 0.3167, 0.9629], ["Fe", "2i", 0.1777, 0.6372, 0.3633], ["C", "2i", 0.1933, 0.3163, 0.843], ["C", "2i", 0.2973, 0.2903, 0.9833], ["P", "2i", 0.2763, 0.544, 0.7122], ["P", "2i", 0.2821, 0.14, 0.7552], ["O", "2i", 0.073, 0.6864, 0.137], ["O", "2i", 0.0978, 0.1586, 0.6487], ["O", "2i", 0.1245, 0.5573, 0.5893], ["O", "2i", 0.2023, 0.6928, 0.7804], ["O", "2i", 0.2357, 0.9514, 0.8805], ["O", "2i", 0.4481, 0.4618, 0.3303], ["O", "2i", 0.4519, 0.8464, 0.3072]], "relaxed_in": "r²SCAN+U+rVV10 (U = 2.5 eV on Fe)", "starting_structure": "a measured one from the Crystallography Open Database"}, "ground_state": {"method": "r²SCAN+U+rVV10", "program": "dft", "energy_above_hull_meV_per_atom": 90}, "notes_on_the_results": {"notes": ["By their coarse meshes of k-points, the list's energies can be several meV off.", "Spins are parallel out to 3.32 Å, and opposed in all of the Fe–Fe pairs at 4.74 Å and in all at 5.50 Å. The spins form alternating (101) layers, 5.0 Å apart.", "This is the lowest state found from 17 collinear starts. The list's distances and energies, per Fe, are from rougher runs with fewer k-points, on the structure relaxed from parallel spins. With the full k-points, and relaxed only where that promised a gain, this state lies 1.9 meV per Fe below parallel spins. Relaxing this order promised next to no gain, so its structure is the one to which the parallel start relaxed. The list leaves out further states, from −0.4 up.", "The electrons with a U may settle in several states, and this is the lowest that a search found in this cell."]}}